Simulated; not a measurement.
{"formula": "Mn2CuAu9", "space_group": "P4/mmm", "property": "electric field gradients and quadrupole couplings", "method": {"name": "r²SCAN", "program": "dft", "known_error": "These runs use the DFT code's usual PAW data, as the ground state did."}, "notes": ["The gradients are for atoms at rest. Vzz is the tensor's principal value of largest size. A coupling is the size of eQVzz/h, for the isotope's tabulated quadrupole moment Q (Stone, IAEA, INDC(NDS)-0833, 2021). A site's number counts its element's sites in the structure's order.", "Spin–orbit coupling is left out, which can move the gradients at and beside Au. In our tests it moved some heavy elements' by next to nothing, and Bi's in Bi₂Se₃ by over half.", "The remaining notes are on the crystal's structure and ground state.", "r²SCAN can give a metal moments that are too large, or that the real one lacks, and can choose the wrong order."], "caution": "Some of these results are doubtful; see the notes after them.", "structure": {"cell": {"a": 4.071, "c": 12.123}, "sites": [["Mn", "2g", 0, 0, 0.3297], ["Cu", "1a", 0, 0, 0], ["Au", "1c", 0.5, 0.5, 0], ["Au", "2e", 0, 0.5, 0.5], ["Au", "2h", 0.5, 0.5, 0.3311], ["Au", "4i", 0, 0.5, 0.1628]], "relaxed_in": "r²SCAN", "starting_structure": "a calculated one from the Alexandria database"}, "values": {"sites": {"Mn": {"Vzz_1e21_V_per_m2": 0.08, "asymmetry": 0.18, "isotope": "55Mn", "quadrupole_coupling_size_MHz": 0.675, "highest_NQR_line_MHz": 0.201}, "Cu": {"Vzz_1e21_V_per_m2": null}, "Au1": {"Vzz_1e21_V_per_m2": -4.43, "asymmetry": 0.0, "Vzz_axis": "along c", "isotope": "197Au", "quadrupole_coupling_size_MHz": 58.6, "highest_NQR_line_MHz": 29.3}, "Au2": {"Vzz_1e21_V_per_m2": -5.93, "asymmetry": 0.06, "Vzz_axis": "at right angles to c", "isotope": "197Au", "quadrupole_coupling_size_MHz": 78.5, "highest_NQR_line_MHz": 39.3}, "Au3": {"Vzz_1e21_V_per_m2": -5.6, "asymmetry": 0.21, "Vzz_axis": "along c", "isotope": "197Au", "quadrupole_coupling_size_MHz": 74.1, "highest_NQR_line_MHz": 37.3}, "Au4": {"Vzz_1e21_V_per_m2": -5.91, "asymmetry": 0.12, "Vzz_axis": "at right angles to c", "isotope": "197Au", "quadrupole_coupling_size_MHz": 78.2, "highest_NQR_line_MHz": 39.2}}}, "ground_state": {"method": "r²SCAN", "program": "dft", "energy_above_hull_meV_per_atom": 39, "magnetic_order": "antiferromagnetic"}, "notes_on_the_results": {"notes": ["In 10²¹ V/m², Vzz comes out as +0.2 (asymmetry 0.20) at Cu. That isn't given as a value, since it changes much with the k-points.", "At Au1, a coarser mesh of k-points changes the gradient by 14%.", "By Löwdin's projections in the DFT code, Au2's d orbitals hold 9.74 electrons, and dxy + dx²−y² − (dxz + dyz)/2 − dz² is 0.00, with z along the axis of Vzz; Au3's d orbitals hold 9.74 electrons, and dxy + dx²−y² − (dxz + dyz)/2 − dz² is 0.00, with z along the axis of Vzz; Au4's d orbitals hold 9.75 electrons, and dxy + dx²−y² − (dxz + dyz)/2 − dz² is 0.00, with z along the axis of Vzz. These counts move charge from anions to cations, so they compare only between sites with like neighbours, and to about 0.03 electron. A positive imbalance makes Vzz more positive, but uneven p orbitals, which aren't counted, often outweigh it.", "The gradient at Au1, Au2, Au3 and Au4 is less sure than the known error says. Those of linear gold(I) were 11 to 38% too small, and those of square-planar gold(III) up to 1.9 mm/s off, most of all where the measured one is near zero.", "At Mn, a coarser mesh of k-points may change the gradient by up to a quarter, or by 0.04 × 10²¹ V/m² where it is small.", "The gradients are those of the magnetic state, whose order, uneven filling of the orbitals or slight distortion can give a site a gradient or an asymmetry that the structure's symmetry forbids. Where it makes a site's atoms differ, the largest is given. Vzz runs from −5.93 to −5.04 at Au2 and from −5.91 to −5.56 at Au4. An NQR line leaves out the hyperfine field of that order, which would split it.", "The remaining notes are on the crystal's structure and ground state.", "In its magnetic order, a distortion strains the crystal by up to 0.2%, which is averaged out in the structure that is given."]}, "run_times": {"this_property": ["r²SCAN single point with electric field gradients (24 atoms, 480 k-points, spin-polarised): 5.8 min on 16 vCPUs (Intel Xeon).", "r²SCAN single point with electric field gradients on a coarser k-mesh as a check (24 atoms, 216 k-points, spin-polarised): 2.0 min on 16 vCPUs (Intel Xeon).", "r²SCAN single point (24 atoms, 216 k-points, spin-polarised): 75 s on 16 vCPUs (AMD EPYC).", "Together these used 2.4 vCPU-hours."]}}